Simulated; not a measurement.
{"formula": "La4GaTe3", "space_group": "P2/c", "property": "plasma frequency and Fermi velocity", "method": {"name": "r²SCAN+rVV10", "program": "The DFT code and BoltzTraP2 26.3.1", "known_error": "In our tests on 28 metals, its plasma frequencies missed the measured ones by 13% in the median and were mostly too high, most of all in the magnets Fe and FeSn, at 1.7 and 2.6 times the measured."}, "notes": ["BoltzTraP2 interpolated the bands from 306 irreducible k-points. The sums over the Fermi surface are at 300 K, without spin–orbit coupling. The plasma frequency is Drude's, unscreened. All electrons are taken to have one mean free path λ, which isn't calculated. Correlations that make electrons heavier are left out."], "structure": {"cell": {"a": 7.922, "b": 9.12, "c": 7.851, "beta": 109.46}, "sites": [["La", "4g", 0.2334, 0.1162, 0.0009], ["La", "4g", 0.2392, 0.3618, 0.4878], ["Ga", "2e", 0, 0.1277, 0.25], ["Te", "2e", 0, 0.6234, 0.25], ["Te", "2f", 0.5, 0.3779, 0.25], ["Te", "2f", 0.5, 0.8741, 0.25]], "relaxed_in": "r²SCAN+rVV10", "starting_structure": "a calculated one from the Alexandria database"}, "values": {"plasma_frequency_eV": 2.56, "rms_fermi_velocity_1e5_m_per_s": 4.84, "resistivity_times_mean_free_path_1e-16_ohm_m2": 37.1, "lowest_plasma_frequency_eV": 2.42, "highest_plasma_frequency_eV": 2.68, "resistivity_times_mean_free_path_along_best_axis_1e-16_ohm_m2": 34.1, "resistivity_times_mean_free_path_along_worst_axis_1e-16_ohm_m2": 41.2}, "ground_state": {"method": "r²SCAN+rVV10", "program": "dft", "energy_above_hull_meV_per_atom": 10, "magnetic_order": "none"}, "notes_on_the_results": {"notes": ["The plasma frequency is 2.68 eV at 9° from [101], 2.57 at 8° from [10−1] and 2.42 along b, with a root mean square of 2.56. On their own k-mesh, these sums have 0.36 states per eV and atom at the Fermi level.", "The resistivity times λ is 34.1 × 10⁻¹⁶ Ω m² at 10° from the normal to the ab plane, 36.6 at 10° from a and 41.2 along b, with a harmonic mean of 37.1."]}, "run_times": {"this_property": ["r²SCAN+rVV10 single point with band energies, 5 runs (16 atoms, 90 k-points): from 28 s (bands at 50 k-points) to 71 s (bands at 320 k-points) on 16 vCPUs (AMD EPYC), summing to 4.7 min.", "BoltzTraP2, band interpolation and Boltzmann transport, 3 runs (16 atoms, 7 bands): from 3 s (50 irreducible k-points) to 3 s (306 irreducible k-points) on 4 vCPUs (AMD EPYC), summing to 9 s.", "Together these used 76 vCPU-minutes."]}}